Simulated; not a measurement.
{"formula": "LaAlO3", "space_group": "Pm-3m", "property": "orbital make-up of the electronic states", "method": {"name": "r²SCAN, with Löwdin's projections of the states", "program": "our DFT code", "known_error": "In our tests on 61 crystals, our DFT code and VASP agreed within 0.05 eV on a centre and 1 point on a share nine times in ten, but another choice of orbitals often changes a share by 10 to 60% of itself, and typically moves a centre by 0.1 eV, or by 0.3 for an early metal's d and 0.7 for a metal's p."}, "notes": ["Our DFT code projects the states on free atoms' orbitals, made orthogonal by Löwdin's method, and our own script averages over energy, so counts and shares are approximate.", "A shell's centre is the mean energy of the middle 80% of its filled states, over all its element's atoms, and its marks are the means around their 10% and 90% points. Its count includes its share of the bonds, so a formally empty shell has one too.", "What a shell has below the lowest energy that is counted, as in the 2s bands of N, O and F, is left out, so its count can be short.", "Energies are from the valence-band top, and states are counted down to −12 eV. A shell may have gaps between its marks, so its centre is a mean and needn't be a level. Weight in a distant band can pull a mark far out, and the centre too.", "The shares of the highest filled and the lowest empty state are means over any states that are degenerate with them. Those within 0.3 eV can differ, since a flatter band nearby can outweigh that state.", "The rest of the states lies in shells that aren't named, such as most elements' outer s, or in no orbital, as between the atoms. Most metals' empty p shells aren't projected on, so their neighbours' counts and shares take in part of that weight.", "The d shell of La is wide enough to take in part of the neighbours' states, so its weight in the filled states can be too high.", "The f shell of La is empty in the free atom, so its count is mixed in from other states, and its weight in the filled states depends much on the projection.", "r²SCAN puts the empty f levels of La too low, so their share of the lowest empty states can be too high.", "The remaining notes are on the crystal's structure and ground state.", "A measured crystal that otherwise matches it is reported with a distortion to a lower symmetry, which the calculated one lacks.", "The gap in r²SCAN is typically 20 to 30% too narrow, by our tests."], "values": {"filled_shells": {"La 5d": {"electrons_per_atom": 1.1, "centre_eV": -2.64, "lower_mark_eV": -4.7, "upper_mark_eV": -1.0}, "La 4f": {"electrons_per_atom": 0.2, "centre_eV": -1.63, "lower_mark_eV": -4.1, "upper_mark_eV": -0.4}, "Al 3p": {"electrons_per_atom": 0.6, "centre_eV": -3.98, "lower_mark_eV": -5.6, "upper_mark_eV": -2.0}, "O 2p": {"electrons_per_atom": 5.0, "centre_eV": -2.21, "lower_mark_eV": -4.8, "upper_mark_eV": -0.5}}, "shares_within_0.3_eV_of_the_valence_band_top_percent": {"O 2p": 94, "La 5d": 2, "La 4f": 2, "the rest": 2}, "shares_within_0.3_eV_of_the_conduction_band_bottom_percent": {"La 5d": 84, "La 4f": 8, "O 2p": 1, "the rest": 7}, "shares_of_the_highest_filled_state_percent": {"O 2p": 94, "La 4f": 5, "the rest": 1}, "shares_of_the_lowest_empty_state_percent": {"La 5d": 92, "the rest": 8}}, "structure": {"cell": {"a": 3.787}, "sites": [["La", "1a", 0, 0, 0], ["Al", "1b", 0.5, 0.5, 0.5], ["O", "3c", 0, 0.5, 0.5]], "relaxed_in": "r²SCAN", "starting_structure": "a calculated one from the Materials Project"}, "ground_state": {"method": "r²SCAN", "program": "our DFT code", "energy_above_hull_meV_per_atom": 0, "magnetic_order": "none"}, "run_times": {"this_property": ["Our DFT code, r²SCAN single point with density of states (5 atoms, 7×7×7 k-mesh, 15×15×15 k-mesh for the density of states): 4 s on 4 vCPUs (Intel Xeon)."]}}